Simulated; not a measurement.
{"formula": "Sc2Mg2Ag", "space_group": "I4/mmm", "property": "orbital make-up of the electronic states", "method": {"name": "r²SCAN, with Löwdin's projections of the states", "program": "our DFT code", "known_error": "In our tests on 61 crystals, our DFT code and VASP agreed within 0.05 eV on a centre and 1 point on a share nine times in ten, but another choice of orbitals often changes a share by 10 to 60% of itself, and typically moves a centre by 0.1 eV, or by 0.3 for an early metal's d and 0.7 for a metal's p."}, "notes": ["Our DFT code projects the states on free atoms' orbitals, made orthogonal by Löwdin's method, and our own script averages over energy, so counts and shares are approximate.", "A shell's centre is the mean energy of the middle 80% of its filled states, over all its element's atoms, and its marks are the means around their 10% and 90% points. Its count includes its share of the bonds, so a formally empty shell has one too.", "Energies are from the Fermi level, and states are counted down to −12 eV, or −17 for Sc 3d. A shell may have gaps between its marks, so its centre is a mean and needn't be a level. Weight in a distant band can pull a mark far out, and the centre too.", "Densities of states are of both spins, and are converged to about 5%, except beside narrow peaks and in dips. Those at the Fermi level are averaged over about 0.1 eV, so beside a steep edge they take in its tail.", "The rest of the states lies in shells that aren't named, such as most elements' outer s, or in no orbital, as between the atoms. Most metals' empty p shells aren't projected on, so their neighbours' counts and shares take in part of that weight.", "The d shell of Sc is wide enough to take in part of the neighbours' states, so its weight in the filled states and at the Fermi level can be too high."], "values": {"filled_shells": {"Sc 3d": {"electrons_per_atom": 2.0, "centre_eV": -1.39, "lower_mark_eV": -4.4, "upper_mark_eV": -0.2}, "Ag 4d": {"electrons_per_atom": 9.7, "centre_eV": -5.52, "lower_mark_eV": -5.9, "upper_mark_eV": -5.0}}, "states_at_the_fermi_level_per_eV_per_atom": 0.68, "mean_states_per_eV_per_atom_in_ranges_from_the_fermi_level": {"−1.5 to 0 eV": 0.6, "−0.3 to 0 eV": 0.47, "0 to 0.3 eV": 1.37, "0 to 1.5 eV": 1.12}, "shares_at_the_fermi_level_percent": {"Sc 3d": 71, "Ag 4d": 2, "the rest": 27}, "states_at_the_fermi_level_per_eV_per_atom_of_its_element": {"Sc 3d": 1.21, "Ag 4d": 0.083}}, "structure": {"cell": {"a": 3.417, "c": 18.806}, "sites": [["Sc", "4e", 0, 0, 0.4113], ["Mg", "4e", 0, 0, 0.2007], ["Ag", "2a", 0, 0, 0]], "relaxed_in": "r²SCAN", "starting_structure": "a calculated one from the Alexandria database"}, "ground_state": {"method": "r²SCAN", "program": "our DFT code", "energy_above_hull_meV_per_atom": 17, "magnetic_order": "none"}, "notes_on_the_results": {"notes": ["Within 1.5 eV of the Fermi level the density of states, per eV and atom and averaged over about 0.1 eV, is highest (1.77) at +0.30 eV. It stays above half of that from +0.03 to +0.62 eV. Within 1.5 eV of the Fermi level it is lowest (0.38) at the lower end of that range."]}, "run_times": {"this_property": ["Our DFT code, r²SCAN single point with density of states (5 atoms, 11×11×11 k-mesh, 20×20×20 k-mesh for the density of states): 18 s on 16 vCPUs (AMD EPYC)."]}}